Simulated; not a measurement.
{"formula": "Nb2Pd9Cu", "space_group": "P4/mmm", "property": "electric field gradients and quadrupole couplings", "method": {"name": "r²SCAN", "program": "our DFT code", "known_error": "In our tests on 74 crystals, 83 quadrupole couplings of various elements lay typically 10% from the measured ones, and within 25% four times in five, though small ones can be far off."}, "notes": ["The gradients are for atoms at rest. Vzz is the tensor's principal value of largest size. A coupling is the size of eQVzz/h, for the isotope's tabulated quadrupole moment Q (Stone, IAEA, INDC(NDS)-0833, 2021). A site's number counts its element's sites in the structure's order.", "At Pd1, Pd2, Pd3 and Pd4, a coarser mesh of k-points may change the gradient by up to a quarter, or by 0.04 × 10²¹ V/m² where it is small."], "caution": "Some of these results are doubtful; see the notes after them.", "values": {"sites": {"Nb": {"Vzz_1e21_V_per_m2": null}, "Pd1": {"Vzz_1e21_V_per_m2": -3.07, "asymmetry": 0.0, "isotope": "105Pd", "quadrupole_coupling_size_MHz": 49.0, "highest_NQR_line_MHz": 14.7}, "Pd2": {"Vzz_1e21_V_per_m2": -6.65, "asymmetry": 0.14, "isotope": "105Pd", "quadrupole_coupling_size_MHz": 106, "highest_NQR_line_MHz": 31.7}, "Pd3": {"Vzz_1e21_V_per_m2": -8.58, "asymmetry": 0.0, "isotope": "105Pd", "quadrupole_coupling_size_MHz": 137, "highest_NQR_line_MHz": 41.1}, "Pd4": {"Vzz_1e21_V_per_m2": -7.42, "asymmetry": 0.38, "isotope": "105Pd", "quadrupole_coupling_size_MHz": 118, "highest_NQR_line_MHz": 34.6}, "Cu": {"Vzz_1e21_V_per_m2": 0.95, "asymmetry": 0.0, "Vzz_axis": "along c", "isotope": "63Cu", "quadrupole_coupling_size_MHz": 5.07, "highest_NQR_line_MHz": 2.54}}}, "structure": {"cell": {"a": 3.921, "c": 11.671}, "sites": [["Nb", "2g", 0, 0, 0.3218], ["Pd", "1c", 0.5, 0.5, 0], ["Pd", "2e", 0, 0.5, 0.5], ["Pd", "2h", 0.5, 0.5, 0.335], ["Pd", "4i", 0, 0.5, 0.1671], ["Cu", "1a", 0, 0, 0]], "relaxed_in": "r²SCAN", "starting_structure": "a calculated one from the Alexandria database"}, "ground_state": {"method": "r²SCAN", "program": "our DFT code", "energy_above_hull_meV_per_atom": 5, "magnetic_order": "none"}, "notes_on_the_results": {"notes": ["In 10²¹ V/m², Vzz comes out as −0.08 (asymmetry 0.00) at Nb. That isn't given as a value, since it changes much with the k-points.", "At Cu, a coarser mesh of k-points changes the gradient by 5%.", "By Löwdin's projections, Cu's d orbitals hold 9.80 electrons, and dxy + dx²−y² − (dxz + dyz)/2 − dz² is 0.00, with z along the axis of Vzz. These counts move charge from anions to cations, so they compare only between sites with like neighbours, and to about 0.03 electron. A positive imbalance makes Vzz more positive, but uneven p orbitals, which aren't counted, often outweigh it.", "The gradient at Pd1, Pd2, Pd3 and Pd4 is what is left of large parts that cancel. In our repeats of gradients over 0.3 × 10²¹ V/m² that passed our other checks, our DFT code's and VASP's sizes differed by over a quarter at 3 of 36 sites of Pd and 12 of 55 of Pt."]}, "run_times": {"this_property": ["Our DFT code, r²SCAN single point with electric field gradients (12 atoms, 1,024 k-points): 26 s on 16 vCPUs (Intel Xeon).", "Our DFT code, r²SCAN single point with electric field gradients (12 atoms, 486 k-points): 19 s on 4 vCPUs (AMD EPYC).", "Our DFT code, r²SCAN single point (12 atoms, 486 k-points): 29 s on 4 vCPUs (AMD EPYC).", "Together these used 10 vCPU-minutes."]}}